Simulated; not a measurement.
{"series": "Loss of H from ZrHₙ as a radical, in the gas", "what_changes": "the number of ligands, n", "about": "These values are gathered from the members' own records, and the series may have further members that aren't given here. A pair of members is compared in the methods that have both. The methods disagree on it if two put it in opposite orders, each by more than any stated margin, and it's otherwise too close to tell if one is within that margin. Signs are counted likewise. A percentage is null where the mean size is within the margin. Agreement between methods doesn't show that they're right.", "quantities": [{"quantity": "the reaction's enthalpy at 298 K, in kJ/mol", "methods_and_checks": ["Single points, in Gaussian bases, on PBE0-D3(BJ) structures, with shared vibrational and spin–orbit terms. CCSD(T) is in a triple-zeta basis, with MP2's correction to quadruple zeta. A member may never have been made. The check that follows covers only the members that are marked as within it. On 30 measured transition metals' bond enthalpies (nearly all to F, Cl or methyl, and none of them to Zr or Hf), ωB97M-V is off by a mean of 18 kJ/mol (4.8%), and passes the marks that were set beforehand."], "members": [{"member": "ZrH4", "ωB97M-V": 304.5, "PBE0-D3(BJ)": 291.1, "r²SCAN-D4": 295.1, "ωB97M(2)": 300.3, "CCSD(T)": 306.7}, {"member": "ZrH3", "note": "In ωB97M-V the broken-symmetry singlet (a mixture of spins, with ⟨S²⟩ = 0.84 in ωB97M-V) of ZrH2 is only 9 kJ/mol higher, which is too little to be sure of its spin.", "ωB97M-V": 307.3, "PBE0-D3(BJ)": 290.1, "r²SCAN-D4": 292.4, "ωB97M(2)": 305.0, "CCSD(T)": 311.1}, {"member": "ZrH2", "note": "In ωB97M-V the broken-symmetry singlet (a mixture of spins, with ⟨S²⟩ = 0.84 in ωB97M-V) of ZrH2 is only 9 kJ/mol higher, which is too little to be sure of its spin. ZrH has a degenerate ground state, whose spin–orbit lowering (about 6 kJ/mol to first order) is treated only roughly, and may be missed in part or wholly. Every method shares that error. In ωB97M-V the broken-symmetry doublet (a mixture of spins, with ⟨S²⟩ = 1.22 in ωB97M-V) of ZrH is only 7 kJ/mol higher, which is too little to be sure of its spin.", "ωB97M-V": 301.6, "PBE0-D3(BJ)": 283.5, "r²SCAN-D4": 284.0, "ωB97M(2)": 299.8, "CCSD(T)": 304.7}, {"member": "ZrH", "note": "ZrH has a degenerate ground state, whose spin–orbit lowering (about 6 kJ/mol to first order) is treated only roughly, and may be missed in part or wholly. Every method shares that error. In ωB97M-V the broken-symmetry doublet (a mixture of spins, with ⟨S²⟩ = 1.22 in ωB97M-V) of ZrH is only 7 kJ/mol higher, which is too little to be sure of its spin. Zr has a degenerate ground state, whose spin–orbit lowering (about 9 kJ/mol to first order) is treated only roughly, and may be missed in part or wholly. Every method shares that error. The methods disagree on the spin of Zr: the quintet is lower in PBE0-D3(BJ) and r²SCAN-D4. Every value is for the triplet.", "ωB97M-V": 247.8, "PBE0-D3(BJ)": 275.5, "r²SCAN-D4": 284.4, "ωB97M(2)": 243.8, "CCSD(T)": 232.4}], "agreement": {"margin": 4.0, "all methods": {"on_each_member's_sign": {"agree": 4, "disagree": 0}, "on_each_pair's_order": {"agree": 3, "disagree": 0, "too_close_to_tell": 3}}, "PBE0-D3(BJ) against ωB97M-V": {"on_each_member's_sign": {"agree": 4, "disagree": 0}, "on_each_pair's_order": {"agree": 4, "disagree": 0, "too_close_to_tell": 2}, "mean_difference": -5.25, "mean_absolute_difference_as_percent_of_the_mean_size": 6.6, "mean_absolute_difference_in_changes_between_members_as_percent_of_their_mean_size": 77.8}, "r²SCAN-D4 against ωB97M-V": {"on_each_member's_sign": {"agree": 4, "disagree": 0}, "on_each_pair's_order": {"agree": 3, "disagree": 0, "too_close_to_tell": 3}, "mean_difference": -1.33, "mean_absolute_difference_as_percent_of_the_mean_size": 6.8, "mean_absolute_difference_in_changes_between_members_as_percent_of_their_mean_size": 92.7}, "ωB97M(2) against ωB97M-V": {"on_each_member's_sign": {"agree": 4, "disagree": 0}, "on_each_pair's_order": {"agree": 4, "disagree": 0, "too_close_to_tell": 2}, "mean_difference": -3.08, "mean_absolute_difference_as_percent_of_the_mean_size": 1.1, "mean_absolute_difference_in_changes_between_members_as_percent_of_their_mean_size": 4.9}, "CCSD(T) against ωB97M-V": {"on_each_member's_sign": {"agree": 4, "disagree": 0}, "on_each_pair's_order": {"agree": 4, "disagree": 0, "too_close_to_tell": 2}, "mean_difference": -1.58, "mean_absolute_difference_as_percent_of_the_mean_size": 2.1, "mean_absolute_difference_in_changes_between_members_as_percent_of_their_mean_size": 32.2}}}, {"quantity": "the length of the bond that breaks, in Å", "methods_and_checks": ["Relaxed in PBE0-D3(BJ), in the DFT code. On 33 measured gas-phase bond lengths, PBE0-D3(BJ) is off by a mean of 0.009 Å (0.5%), and passes the marks that were set beforehand."], "members": [{"member": "ZrH4", "PBE0-D3(BJ)": 1.843}, {"member": "ZrH3", "PBE0-D3(BJ)": 1.856}, {"member": "ZrH2", "PBE0-D3(BJ)": 1.859}, {"member": "ZrH", "PBE0-D3(BJ)": 1.859}]}]}